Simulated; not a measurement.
{"formula": "Rb4PbBr6", "space_group": "R-3c", "property": "lattice thermal conductivity", "of": {"temperature_K": 300}, "method": {"name": "the phonons' Boltzmann equation with three-phonon, four-phonon and isotope scattering, and wave-like tunnelling between branches, on forces from r²SCAN+rVV10", "program": "The DFT code, phono3py 4.13 and FourPhonon 1.3, with our own scripts for the force constants", "known_error": "In our tests near 300 K, some in PBEsol, crystals that were too anharmonic for this method or had imaginary modes came out at 0.3 to 4 times the measured value."}, "notes": ["An element's sites are numbered in the order in which the structure lists them.", "Wavevectors q are in the reciprocal axes of the conventional cell.", "The vibrations are calculated without spin–orbit coupling, which can shift them with such heavy atoms.", "The remaining notes are on the crystal's structure and ground state.", "Without spin–orbit coupling, the gap in r²SCAN+rVV10 of a halide of Tl or Pb is typically about 10% too narrow.", "With spin–orbit coupling a gap in r²SCAN+rVV10 is usually too narrow, so it needn't be nearer the real one than the gap without."], "caution": "Some of these results are doubtful; see the notes after them.", "structure": {"cell": {"a": 13.19, "c": 16.374}, "sites": [["Rb", "6a", 0, 0, 0.25], ["Rb", "18e", 0.3823, 0, 0.25], ["Pb", "6b", 0, 0, 0], ["Br", "36f", 0.0338, 0.2004, 0.3931]], "relaxed_in": "r²SCAN+rVV10", "starting_structure": "a measured one from the Crystallography Open Database"}, "values": {"conductivity_W_per_m_K": null}, "ground_state": {"method": "r²SCAN+rVV10", "program": "dft", "energy_above_hull_meV_per_atom": 0, "magnetic_order": "none"}, "notes_on_the_results": {"notes": ["The conductivity isn't settled, since in displacements as large as thermal motion's at 300 K the cubic forces are 32.4% of the harmonic ones, and we trust force constants of the lattice at rest only up to 30%. Its phonons' widths are on average 7.6% of their frequencies. The fitted force constants give no imaginary phonon.", "The solution itself came to 0.31 W/(m K), as a mean over directions. That and the figures below may be far off, and count as no values. In our tests, crystals that were too anharmonic mostly came out at 0.4 to 0.9 times their measured conductivities, but CuI at 4 times. The force constants were fitted to the forces in 64 randomly displaced supercells, with Born charges found by perturbation theory with r²SCAN.", "By direction, the solution came to 0.27 W/(m K) in the plane of a and b, and 0.40 along c.", "The heat capacity is 1.09 MJ/(m³ K). In displacements as large as classical thermal motion's, the cubic forces are 32% of the harmonic ones. The strongest bonds set that figure, which says little of a loosely held atom. Over all the modes, most of which carry little heat, the phonons' widths are on average 7.6% of their frequencies. Four-phonon collisions make 13% of the scattering of those that carry the heat.", "Half of the heat is carried by phonons below 22 cm⁻¹, and nine tenths below 75, in a spectrum that reaches 141. Half is carried by free paths of over 5.7 nm, in modes that hold 0.96% of the heat capacity. Half is carried by phonons that are faster than 1.3 km/s, and half by those that live longer than 3.8 ps. These medians follow whichever modes still carry the heat, so more scattering can raise them.", "By frequency, in steps of 20 cm⁻¹ from zero, the shares of the heat are 47, 30, 9, 5, 4 and 3%, with 2% above 120. By branch, counted from the lowest at each wavevector, the first 6 carry 20, 21, 20, 7, 5 and 2%, and the other 60 together 25%.", "These are the 8 modes with the largest shares of the heat on this mesh of 375 wavevectors, each with its number of equivalent wavevectors, its frequency, speed and lifetime, and their joint share: branch 3 at q = (1/5, 0, 0), ×6, 14 cm⁻¹, 2.3 km/s, 11 ps, 5.4%; branch 3 at q = (0, 0, 1/5), ×2, 11 cm⁻¹, 2.6 km/s, 26 ps, 3.7%; branch 2 at q = (1/5, 0, 0), ×6, 9 cm⁻¹, 1.5 km/s, 15 ps, 3.3%; branch 3 at q = (1/5, 0, 1/5), ×6, 18 cm⁻¹, 2.4 km/s, 7.4 ps, 3.3%; branch 3 at q = (0, 1/5, 1/5), ×6, 18 cm⁻¹, 2.4 km/s, 6.3 ps, 2.7%; branch 1 at q = (1/5, 0, 0), ×6, 7 cm⁻¹, 1.3 km/s, 18 ps, 2.7%; branch 2 at q = (0, 1/5, 1/5), ×6, 10 cm⁻¹, 1.4 km/s, 14 ps, 2.1%; branch 1 at q = (0, 1/5, 1/5), ×6, 10 cm⁻¹, 1.4 km/s, 15 ps, 2.1%. The modes nearest Γ also stand for the longer waves that the mesh misses, so their shares, and those of the lowest frequencies, depend on the mesh.", "It would be 10% higher without four-phonon scattering, the same with one isotope of each element, and the same by relaxation times. Tunnelling between modes gives 45% of it, or 0.14 W/(m K), which is left out of the shares of the heat above. Our own correction for the longest sound waves, which phono3py's mesh samples poorly, gives 7% of the conductivity. In grains of 100 nm, whose walls scatter every phonon, it is 0.29 W/(m K), or 94% as much. That includes 0.14 W/(m K) of tunnelling, which was calculated again with the walls' scattering added to the modes' widths. Of the heat in those grains, tunnelling aside, half is carried below 24 cm⁻¹ and nine tenths below 79, and the lowest three branches carry 57%. With tunnelling, the conductivity within such a grain is 0.25 W/(m K) along a, 0.25 along b and 0.37 along c. Tunnelling isn't calculated again for the mean values without four-phonon scattering and with one isotope of each element, but is held at 0.14 W/(m K).", "By the fitted force constants, the lowest optical mode at Γ is 23 cm⁻¹, with 51% of its kinetic energy on Rb (37% on Rb1 and 15% on Rb2) and 49% on Br; and the lowest mode of the waves that double the cell, at q = (1/2, 0, 1/2), is 22 cm⁻¹, moving the atoms mostly perpendicular to c, with 48% of its kinetic energy on Br, 35% on Rb (21% on Rb2 and 14% on Rb1) and 17% on Pb. Under 40 cm⁻¹ the fit can be off by tens of cm⁻¹, and can hide a weak instability. A mode can be low because its atoms are heavy, so these shares needn't show which atom is held most loosely.", "At 300 K its phonons are strongly damped. Heat then also shifts their frequencies, which is left out, and can change the value by a third or more.", "A separate calculation of its harmonic spectrum, by frozen waves, found no imaginary mode at its own wavevectors."]}, "run_times": {"this_property": ["Drawing of randomly displaced supercells: 2 s on 4 vCPUs (AMD EPYC).", "r²SCAN+rVV10 single point, 68 runs: from 9 s (66 atoms, 2 k-points) to 53 s (110 atoms, 4 k-points) on 16 vCPUs (AMD EPYC), summing to 20 min.", "r²SCAN DFPT permittivity and Born charges with their ground state (22 atoms, 3×3×3 k-mesh, further k-points of its own for the field's response): 18 s on 16 vCPUs (AMD EPYC).", "phono3py and FourPhonon, phonon Boltzmann transport with three-phonon scattering and randomly sampled four-phonon processes, after a fit of force constants to given forces (22 atoms, 375 three-phonon q-points): 5.3 min on 16 vCPUs (AMD EPYC).", "Together these used 6.8 vCPU-hours."]}}